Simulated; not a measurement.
{"formula": "WMo2O6", "space_group": "P4_2/mnm", "property": "orbital make-up of the electronic states", "method": {"name": "r²SCAN+U (U = 3 eV on W and 2.7 eV on Mo), with Löwdin's projections of the states", "program": "our DFT code", "known_error": "In our tests on eleven compounds of Cr to Ni, VASP's U, which acts on other orbitals than our DFT code's, gave the d states 1 to 9 points more of the valence edge, in one made the lowest empty state another band's, and moved the d states' centre up by up to 0.4 eV and the anion's p down by up to 0.6 in the five where those were compared, while another choice of orbitals often changes a share by 10 to 60% of itself."}, "notes": ["Our DFT code projects the states on free atoms' orbitals, made orthogonal by Löwdin's method, and our own script averages over energy, so counts and shares are approximate.", "A shell's centre is the mean energy of the middle 80% of its filled states, over all its element's atoms, and its marks are the means around their 10% and 90% points. Its count includes its share of the bonds, so a formally empty shell has one too.", "What a shell has below the lowest energy that is counted, as in the 2s bands of N, O and F, is left out, so its count can be short.", "Energies are from the valence-band top, and states are counted down to −12 eV. A shell may have gaps between its marks, so its centre is a mean and needn't be a level. Weight in a distant band can pull a mark far out, and the centre too.", "The U lowers the filled states of the shell that it acts on and raises the empty ones, so these figures depend on its size.", "The shares of the highest filled and the lowest empty state are means over any states that are degenerate with them. Those within 0.3 eV can differ, since a flatter band nearby can outweigh that state.", "The rest of the states lies in shells that aren't named, such as most elements' outer s, or in no orbital, as between the atoms. Most metals' empty p shells aren't projected on, so their neighbours' counts and shares take in part of that weight.", "These states are calculated without spin–orbit coupling, which would split W 5d.", "The remaining notes are on the crystal's structure and ground state.", "The gap in r²SCAN+U may be too narrow, but a U on Mo or W can also open a gap in a crystal that is really a metal.", "r²SCAN+U can choose the wrong magnetic order, or give one to a crystal that really has none."], "caution": "The crystal's structure or ground state is in some doubt; see the notes after the results.", "values": {"filled_shells": {"W 5d": {"electrons_per_atom": 3.0, "centre_eV": -5.85, "lower_mark_eV": -7.1, "upper_mark_eV": -2.2}, "Mo 4d": {"electrons_per_atom": 4.0, "centre_eV": -2.83, "lower_mark_eV": -6.5, "upper_mark_eV": -0.3}, "O 2p": {"electrons_per_atom": 4.9, "centre_eV": -4.31, "lower_mark_eV": -6.7, "upper_mark_eV": -1.9}}, "shares_within_0.3_eV_of_the_valence_band_top_percent": {"Mo 4d": 56, "O 2p": 39, "W 5d": 3, "the rest": 2}, "shares_within_0.3_eV_of_the_conduction_band_bottom_percent": {"W 5d": 65, "Mo 4d": 16, "O 2p": 14, "the rest": 6}, "shares_of_the_highest_filled_state_percent": {"Mo 4d": 55, "O 2p": 42, "W 5d": 1, "the rest": 2}, "shares_of_the_lowest_empty_state_percent": {"W 5d": 65, "Mo 4d": 21, "O 2p": 9, "the rest": 5}}, "structure": {"cell": {"a": 4.776, "c": 9.368}, "sites": [["W", "2a", 0, 0, 0], ["Mo", "4e", 0, 0, 0.3359], ["O", "4f", 0.2873, 0.2873, 0], ["O", "8j", 0.3106, 0.3106, 0.3477]], "relaxed_in": "r²SCAN+U (U = 3 eV on W and 2.7 eV on Mo)", "starting_structure": "a calculated one from the Alexandria database"}, "ground_state": {"method": "r²SCAN+U", "program": "our DFT code", "energy_above_hull_meV_per_atom": 0, "magnetic_order": "antiferromagnetic"}, "notes_on_the_results": {"notes": ["The remaining notes are on the crystal's structure and ground state.", "A U works against bonds between atoms of Mo or W, and favours moments in their place: in our tests with r²SCAN, it removed the pairs of MoO₂'s measured structure, and took the real La₂Mo₂O₇ from 9 to 67 meV per atom above the hull. Here such atoms have moments and lie near enough to bond, so those moments, the structure and any gap may be false, and the crystal may seem more stable than it is."]}, "run_times": {"this_property": ["Our DFT code, r²SCAN+U single point with density of states (18 atoms, 108 k-points, 864-point k-mesh for the density of states, spin-polarised): 62 s on 16 vCPUs (AMD EPYC)."]}}